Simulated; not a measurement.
{"title": "Selective deposition: the packing of a layer of SiMe(NMe₂)₃ [tris(dimethylamino)(methyl)silane] on bare Mo(110)", "series": [{"series": "Selective deposition: a layer of SiMe(NMe₂)₃ [tris(dimethylamino)(methyl)silane] on each surface", "what_changes": "the surface"}, {"series": "Selective deposition: a layer of each inhibitor on bare Mo(110)", "what_changes": "the inhibitor"}], "layer": "a layer of SiC₅H₁₅N₂ and C₂H₆N from SiMe(NMe₂)₃, held by Si–Mo and N–Mo bonds", "equation": "SiMe(NMe₂)₃ → SiC₅H₁₅N₂* + C₂H₆N*", "notation": "A star marks what is bound to the surface. The bonds to the face that are named or listed are only those of each molecule's largest fragment.", "method": {"slab": "The slab was cut from the bulk crystal, with 4 atomic layers. The lowest 2 are held at the bulk's places. Its pattern was then repeated in a wider cell. For this record DFT relaxed all but the 44 held atoms of the slab's 88 (Mo₈₈), in a periodic cell of 12.96 by 13.34 Å at 117° (1.54 nm²) that is 25 Å high.", "dft": "Plane-wave PAW DFT, with a cutoff of 510 eV (around which the plane waves fade out), a 2×2 mesh of k-points shifted from Γ by 0.5 and 0.5 of a step, Gaussian smearing of 0.2 eV and a dipole correction. Each gas is one molecule in a box, at the same cutoff. Structures were converged on r²SCAN+rVV10's own forces, nearly always to 0.04 eV/Å, and to 0.1 unless a doubt says otherwise, by our optimiser, in which a learned potential only chooses the next point. Each energy is then a single point with a search for lower electronic states, magnetic ones included. The values in optB88-vdW, rev-vdW-DF2 and RPBE are such single points on r²SCAN+rVV10's structures, and not those methods' own minima or saddles. RPBE has no dispersion term, so can put a state that dispersion binds, as it does a large adsorbed molecule, far too high.", "form": "Its form is the product of a first reaction on the clean face: scission of its Si–NMe₂ bond. Our rule on r²SCAN+rVV10's rates picked it as the likeliest to last, of the forms that were calculated.", "search": "Molecules were added one at a time, from 309 starts in all, which the potential PET-MAD (PET-MAD-S 1.6, learned from r²SCAN without spin), with D3(BJ) added, relaxed and ranked. The molecules could change their sites, and evenly spaced starts were tried too. The best were also annealed from 450 K with a second learned potential. At each listed coverage DFT took a few steps from the best few of each search, and relaxed the lowest. A lower packing may exist."}, "known_errors": ["This method's transition states missed our check against measurements: r²SCAN+rVV10 put 18 of 19, mostly of small molecules on silicon and metals, lower against the gas than experiments do, and was off by 0.38 eV on average (76% of their mean size, or 3.7 decades in a rate at 250 °C), and rev-vdW-DF2 by 0.30 eV (59%). A second check judged r²SCAN+rVV10's mean errors by pass marks that we fixed beforehand. Its measurements are mostly of small molecules, and its desorptions mostly of weakly bound ones, near 200 K. The 55 free-energy barriers to desorption from metals were 22% off, mostly too high, which passes, but is no better than guessing one value for all (rev-vdW-DF2 was 30% off, mostly too low, and misses). Without Au and Ag r²SCAN+rVV10's error is 32%, which would miss. The 31 on bare oxides and graphite were 18% off, which passes (rev-vdW-DF2 was 29% off, and misses). The 20 prefactors of desorption were 1.5 decades off, mostly too high, which only just passes, but is no better than guessing one value for all. The 16 free-energy barriers to a first reaction on metals were 26% off, mostly too low, which misses (rev-vdW-DF2 was 26% off, mostly too low, and misses). The 14 free-energy barriers to a layer's decomposition on metals were 51% off, mostly too high, which misses, and is no better than guessing one value for all (rev-vdW-DF2 was 50% off, and misses). The worst was four times too high, in a perfect layer that left its fragments no free site, and 3 more layers gave no value. The 10 chances that a precursor reacts at a collision were 4.2 decades off, too high in 8, which misses, and is no better than guessing one value for all (rev-vdW-DF2 was 4.0 decades off, too high in 8, and misses). About half of those references are our estimates from the dose that saturates a face, whereas the calculation is for its best site. The 12 chances that H₂ or CH₄ reacts at a collision with a metal were 1.6 decades off, too high in 12, which passes (rev-vdW-DF2 was 1.0 decades off, too high in 10, and passes). The 43 full layers' densities were 27% off, which misses. On metals the outcome was right for 42 of 43 molecules that react on heating, and 18 of 27 that leave whole, which misses. Another 5 of its slowest cases hadn't ended. No rate was checked for a precursor of Mo, Ru or Hf, on a native oxide, or for any precursor on a layer.", "Of 30 random early layers that were searched again, twice as hard and from another seed, 28 (nine on conductors) were compared in r²SCAN+rVV10, as the other two had since been given another form. The full layer's count changed in 10 (36%), by one molecule in seven and by two in three, so its density is rough. At the same coverage the mean energy of adding moved by 0.05 eV on average (4% of its mean size), either way. The first molecule's moved by over 0.1 eV in five, and by 0.69 eV (32%) at most.", "Every molecule takes one form, that of the first on the clean face, and counts only if it lies about as close to the face as that. Later reactions, such as further bonds to the face or cross-links, are left out, as are the barriers to adding each molecule. The cell holds a whole number of molecules, so the density comes in steps of 0.65 per nm². A real layer has disorder and gaps that so small a cell can't show.", "Energies are electronic ones, extrapolated to no smearing, with no zero-point, thermal or entropy terms and no spin–orbit coupling. They hold for this slab and coverage, and the slab's size wasn't varied for this case.", "These are calculated steps on ideal slabs, and no forecast of whether or where a film grows, even where the methods agree. A rule that we built on such steps called 22 of 50 published cases of selective deposition rightly (44%), where always saying “no selectivity” gets 25."], "coverages": {"about": "An energy of adding is the equation's, for each molecule that was added since the row before, and is negative where that is favourable. Heights are those of each molecule's top atom above the clean face's four highest heavy atoms. The hidden share and the widest opening (a circle's diameter) are of the molecules' van der Waals spheres, seen from straight above. The spacing is the mean distance to the nearest molecule's foot. Charges are Bader's, for each molecule's largest fragment. All but the energies are r²SCAN+rVV10's.", "in_order": [{"molecules": 0, "per_nm2": 0.0, "dipole_e_Å": 0.1, "work_function_eV": 4.76}, {"molecules": 1, "per_nm2": 0.7, "energy_of_adding_eV": {"r²SCAN+rVV10": -3.69, "rev-vdW-DF2": -3.41, "optB88-vdW": -3.37, "RPBE": -0.89}, "bonds_to_the_face": {"Si–Mo": {"for_each_molecule": 1.0, "mean_Å": 2.54}, "N–Mo": {"for_each_molecule": 2.0, "mean_Å": 2.31}}, "heights_Å": [4.7], "spacing_Å": 13.0, "hidden_share": 0.47, "widest_opening_Å": 6.3, "charge_e": -0.39, "dipole_e_Å": 1.21, "work_function_eV": 3.45}, {"molecules": 2, "per_nm2": 1.3, "is": "the full layer", "bonds_to_the_face": {"Si–Mo": {"for_each_molecule": 1.0, "mean_Å": 2.52}, "N–Mo": {"for_each_molecule": 2.0, "mean_Å": 2.34}}, "heights_Å": [4.7, 4.7], "spacing_Å": 7.4, "hidden_share": 0.91, "widest_opening_Å": 1.2, "charge_e": -0.49, "dipole_e_Å": 1.76, "work_function_eV": 2.78}, {"molecules": 3, "per_nm2": 2.0, "is": "one more than the full layer", "bonds_to_the_face": {"Si–Mo": {"for_each_molecule": 1.3, "mean_Å": 2.79}, "N–Mo": {"for_each_molecule": 0.3, "mean_Å": 2.28}}, "heights_Å": [5.9, 5.9, 5.9], "spacing_Å": 6.3, "hidden_share": 1.0, "widest_opening_Å": 0.4, "charge_e": -0.45, "dipole_e_Å": 1.5, "work_function_eV": 3.07}]}, "full_layer": {"criterion": "By our own criterion the layer is full once further molecules would each gain over 1.7 eV less than the first, on average. That includes 0.2 eV, as its first molecule lies deeper than in the separate calculation on the clean face. The rest is, roughly and within bounds of our own, how much more weakly a molecule could bind and still be taken up and stay at 200 °C.", "molecules": 2, "per_nm2": 1.3, "count_by_each_method_among_the_listed_coverages": {"r²SCAN+rVV10": 2, "rev-vdW-DF2": 2, "optB88-vdW": 2, "RPBE": 2}}, "values": [{"quantity": "the energy of adding the first molecule", "eV": {"r²SCAN+rVV10": -3.69, "rev-vdW-DF2": -3.41, "optB88-vdW": -3.37, "RPBE": -0.89}, "agreement": "The slab's 3 methods with dispersion agree on the sign, and span 0.32 eV, or 9% of r²SCAN+rVV10's value. RPBE, without dispersion, has the same sign as r²SCAN+rVV10."}, {"quantity": "the mean energy of adding a molecule, up to the full layer", "eV": {"r²SCAN+rVV10": -3.35, "rev-vdW-DF2": -3.06, "optB88-vdW": -3.07, "RPBE": -0.19}, "agreement": "The slab's 3 methods with dispersion agree on the sign, and span 0.29 eV, or 9% of r²SCAN+rVV10's value. RPBE, without dispersion, has the same sign as r²SCAN+rVV10."}], "notes": ["On a 3×3 mesh of k-points, r²SCAN+rVV10 moves the first molecule's energy by -0.02 eV (1%).", "On a 3×3 mesh of k-points, r²SCAN+rVV10 moves the full layer's mean energy by -0.02 eV (1%)."], "structure": {"about": "The full layer as r²SCAN+rVV10 relaxed it, in Å, without the hydrogens on carbon. The vacuum lies along +z.", "cell_in_the_plane": [[12.96, 0.0], [-6.1, 11.86]], "molecules": ["Si -0.70 8.38 14.83; C -1.54 7.66 16.38; C 2.12 8.42 15.81; N 1.05 7.81 15.01; C 1.01 6.39 15.41; C 0.28 10.94 15.70; N -0.83 10.20 15.09; C -2.05 10.55 15.84; C 7.17 7.89 15.32; N 7.41 6.74 14.45; C 7.66 5.62 15.36", "Si -0.45 1.86 14.83; C 0.39 2.58 16.39; C -3.27 1.84 15.81; N -2.19 2.45 15.01; C -2.15 3.87 15.40; C -1.45 -0.69 15.68; N -0.33 0.05 15.09; C 0.88 -0.31 15.85; C 4.65 2.35 15.32; N 4.41 3.50 14.45; C 4.15 4.62 15.36"], "atoms_of_the_face_that_they_are_bonded_to": "Mo 6.12 6.45 12.67; Mo 1.20 8.07 12.71; Mo 5.70 3.79 12.68; Mo -1.13 10.22 12.77; Mo -1.58 7.57 12.62; Mo 3.09 3.20 12.69; Mo 8.73 7.04 12.69; Mo 0.43 2.68 12.62; Mo -0.02 0.02 12.77; Mo 10.62 2.18 12.70"}, "run_times": ["search for a layer's packing with the learned potential PET-MAD and D3(BJ), 3 runs (120 to 184 atoms): 263 to 951 s each on 32 vCPUs (AMD EPYC, Intel Xeon).", "r²SCAN+rVV10 relaxation, with the learned potential PET-MAD choosing the steps, 3 runs (88 to 120 atoms): 90 to 343 s each on 16 vCPUs (AMD EPYC, Intel Xeon).", "r²SCAN+rVV10 single point, with a search for lower electronic states, 7 runs (88 to 184 atoms): 691 to 1,443 s each on 16 vCPUs (AMD EPYC, Intel Xeon).", "anneals by molecular dynamics, and relaxations with a learned potential, and not DFT, 3 runs (120 to 184 atoms): 186 to 218 s each on one shared H100.", "r²SCAN+rVV10 start of a relaxation, with the learned potential PET-MAD choosing the steps, 15 runs (120 to 184 atoms): 169 to 1,056 s each on 16 vCPUs (AMD EPYC, Intel Xeon).", "r²SCAN+rVV10 relaxation of a molecule in the DFT code, with the learned potential PET-MAD choosing the steps (32 atoms): 93 s on 16 vCPUs (Intel Xeon).", "r²SCAN+rVV10 single point of a molecule in the DFT code, with a search for lower electronic states (32 atoms): 83 s on 16 vCPUs (Intel Xeon).", "search for a layer's weakest molecule with the learned potential PET-MAD and D3(BJ) (152 atoms): 29 s on 16 vCPUs (Intel Xeon).", "rev-vdW-DF2 single point, with a search for lower electronic states, 5 runs (88 to 184 atoms): 432 to 1,286 s each on 16 vCPUs (AMD EPYC, Intel Xeon).", "optB88-vdW single point, with a search for lower electronic states, 5 runs (88 to 184 atoms): 452 to 1,323 s each on 16 vCPUs (AMD EPYC, Intel Xeon).", "RPBE single point, with a search for lower electronic states, 5 runs (88 to 184 atoms): 559 to 1,473 s each on 16 vCPUs (AMD EPYC, Intel Xeon).", "rev-vdW-DF2 single point of a molecule in the DFT code, with a search for lower electronic states (32 atoms): 61 s on 16 vCPUs (Intel Xeon).", "optB88-vdW single point of a molecule in the DFT code, with a search for lower electronic states (32 atoms): 26 s on 16 vCPUs (AMD EPYC).", "RPBE single point of a molecule in the DFT code, with a search for lower electronic states (32 atoms): 35 s on 16 vCPUs (Intel Xeon).", "r²SCAN+rVV10 single point, with a search for lower electronic states, 2 runs (120 to 152 atoms): 1,837 to 2,003 s each on 32 vCPUs (Intel Xeon)."]}